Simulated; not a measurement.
{"fragment": "CH3CH2I", "formula": "C2H5I", "covered_by": "PhEt*, 3 in the cell, or 1.7 a nm²", "abbreviations": {"PhEt": "ethylbenzene, C8H10"}, "face": "Mo(110)", "about": "Part of a network of reactions for the thermal atomic layer deposition of Mo on itself. The slab was cut from the crystal at rev-vdW-DF2's lattice (a = 3.149 Å), and is 6.7 Å thick, with its lowest 50% of atoms held. In rev-vdW-DF2's tests of this slab with Cl, CO and an adatom, a finer k-mesh than the energies' moved an energy of adsorption by up to 0.03 eV (1.5%), a wider cell (where the site was the same) by 0.02 eV (0.8%), and more held layers by 0.02 eV (0.9%), where the percentages are of those energies' mean size. ", "method": "Plane-wave PAW DFT in our DFT code. rev-vdW-DF2 made the structures and vibrations, from starts that learned potentials proposed, and r²SCAN+rVV10, optB88-vdW and RPBE are single points on those structures. optB88-vdW is close kin to rev-vdW-DF2, so their agreement shows little. RPBE has no dispersion, so it binds large fragments too weakly, to the slab and to each other. A star marks what is adsorbed. Energies are electronic, with no zero-point energy unless they say so. PET-MAD ran with D3 dispersion. The slab is Mo100, with its lowest 50 atoms held, in a cell of 1.75 nm² by 25 Å, with a dipole correction. Its k-mesh is 2×2 shifted for structures and 3×3 for energies, which are extrapolated from a Gaussian smearing of 0.2 eV. Each energy had a search for lower electronic states. rev-vdW-DF2's also tested for a magnet, and the other methods have spin only where it found one. In a bond or a structure the slab's atoms are marked (s) and the layer's (l), and z is from the slab's highest atom under the layer alone. Atoms count as bonded within 1.22 times the sum of their covalent radii plus 0.1 Å, and hollows of different stacking aren't told apart. Wavenumbers are with the slab held still, so by the reduced mass the stretch of a bond to one of its atoms is too low, by up to about half where that atom is much the lighter. The layer is held still too, so the stretch of a heavy atom's bond to one of its light atoms can be several times too low. The layer's copies are spectators, and whatever the equation names is added to them. Every structure has that same count, which stay whole on the slab but are arranged anew, and its energy is taken against the layer alone, as its own search arranged it, which needn't be the lowest way. What is added can squeeze the spectators into the rest of a small cell, which can cost more than on a wide face at this coverage. Only a metal atom that is added, bare or in a complex, may bond to spectators, and not if one of its ligands is their like. Any other bond to one counts as another species, and so as another step. Whether such a layer would form, or last at a process's temperature, isn't tested here.", "the_layer_alone_in_rev-vdW-DF2": {"copies_by_their_bonds": {"C to 1 Mo (×3); C to 2 Mo (×2); C to 3 Mo": 3}}, "known_errors": ["Against 9 binding energies of H, O and small molecules on Ru, Rh and Ir, derived from measurements, the mean absolute error was 0.33 eV (29% of the mean size) in rev-vdW-DF2, 0.49 (43%) in r²SCAN+rVV10, 0.33 (29%) in optB88-vdW and 0.29 (25%) in RPBE. In rev-vdW-DF2, all of them were too strong. RPBE's error is mostly that of NH₃ and two alkanes, which it binds too weakly or not at all. In rev-vdW-DF2, 7 differences between them of over 0.2 eV (0.61 on average) were 25% off, and 100% had the right sign. So rev-vdW-DF2 missed our pass mark (0.2 eV and 25%, with differences under 50% off and 85% right in sign). Trends between faces are barely tested. No measured case had a halogen, a precursor or a large ligand, or was on Mo or a compound.", "That check is of clean faces. Among spectators only two values were checked, water's binding among O on Ru and CO's barrier to burning among O on Rh (with 0.44 of a layer, against the measured 0.5), and the mean absolute error was 0.18 eV (20% of the mean size) in rev-vdW-DF2, 0.33 (37%) in r²SCAN+rVV10, 0.18 (21%) in optB88-vdW and 0.27 (30%) in RPBE. These are too few for a pass.", "A lower arrangement may exist. A fragment that is no step's reactant has seldom had such a start.", "Of 161 random states and tops on covered faces, a search twice as long from another seed found one lower by over 0.1 eV for 29 (18%), by 1.12 eV at most, and only a higher one for 25. It found one for 1 of the 2 that had none.", "In 14 random cases with no spin in the narrower cells, VASP's r²SCAN+rVV10 gave the saddles' heights over their two ends within 0.008 eV of this program's on average (1.0% of their mean size), and 0.04 eV at worst."], "search": "The learned potential PET-MAD relaxed 73 starts, and then 32 changes to the lowest. Another learned potential relaxed the lowest again. DFT relaxed 4 of the proposed structures.", "reaction": "CH3CH2I(g) → CH3CH2I*", "its_energy_eV": {"covered": {"rev-vdW-DF2": -1.29, "r²SCAN+rVV10": -1.39, "optB88-vdW": -1.34, "RPBE": -0.24, "range": "1.15 eV, 108% of their mean size (0.10 eV without RPBE)", "signs": "agree"}, "clean": {"rev-vdW-DF2": -1.41, "r²SCAN+rVV10": -1.55, "optB88-vdW": -1.41, "RPBE": -0.56}}, "rise_from_the_clean_face_eV": {"rev-vdW-DF2": 0.12, "r²SCAN+rVV10": 0.16, "optB88-vdW": 0.07, "RPBE": 0.32, "range": "0.25 eV, 149% of their mean size (0.09 eV without RPBE)", "signs": "agree"}, "in_rev-vdW-DF2": {"bonded": "I to 2 Mo", "bonded_on_the_clean_face": "I to 2 Mo", "bonds_to_the_slab_Å": {"I8–Mo(s)": [2.8, 2.82]}, "own_bonds_Å": {"C1–H2": 1.1, "C1–H3": 1.1, "C1–H4": 1.1, "C1–C5": 1.5, "C5–H6": 1.1, "C5–H7": 1.1, "C5–I8": 2.34}, "bader_charge_e": -0.2, "bader_charges_e": {"C1": 0.03, "H2": 0.01, "H3": 0.0, "H4": -0.0, "C5": -0.15, "H6": 0.01, "H7": 0.01, "I8": -0.12}, "work_function_eV": {"the_layer_alone": 3.58, "with_it": 3.45}, "wavenumbers_cm-1": "42 46 62 68 98 119 201 255 328 684 866 911 1014 1087 1189 1350 1405 1428 1433 2904 2926 2949 2989 3031", "to_the_nearest_spectators_Å": ["H3–H(l) 2.27", "I8–H(l) 3.21", "I8–H(l) 3.50"], "structure_Å": "C1 0.00 0.00 3.99; H2 -0.89 -0.45 4.46; H3 0.27 -0.63 3.12; H4 0.82 -0.05 4.72; C5 -0.28 1.41 3.55; H6 -1.07 1.52 2.79; H7 -0.39 2.14 4.36; I8 1.55 2.19 2.32; Mo(s) 1.73 0.78 -0.08; Mo(s) 0.78 3.38 -0.11; H(l) -0.99 -2.39 2.46; H(l) 4.38 3.60 2.87; H(l) 0.50 5.51 2.67"}, "notes": ["Some of the clean face's values are from a cell of another width."], "run_times": ["a search for a fragment's layers with the learned potential PET-MAD (226 atoms): 3,383 s on 16 vCPUs (AMD EPYC).", "anneals by molecular dynamics, and relaxations with a learned potential, and not DFT (154 atoms): 136 s on one shared H100.", "relaxations with a learned potential, and not DFT, 2 runs (154 to 162 atoms): 2 s each on one shared H100.", "rev-vdW-DF2 relaxation of a slab in our DFT code, 9 runs (154 to 162 atoms): 256 to 1,528 s each on 16 vCPUs (AMD EPYC, Intel Xeon).", "a run of our DFT code that needed more memory, 2 runs (154 to 162 atoms): 186 to 831 s each on 16 vCPUs (AMD EPYC, Intel Xeon).", "rev-vdW-DF2 single point on a slab in our DFT code, with a search for lower electronic states, 2 runs (154 to 162 atoms): 259 to 456 s each on 32 vCPUs (AMD EPYC, Intel Xeon).", "a search for a fragment's poses with the learned potential PET-MAD (108 atoms): 541 s on 16 vCPUs (AMD EPYC).", "a search for a fragment's poses among spectators with the learned potential PET-MAD (162 atoms): 576 s on 16 vCPUs (AMD EPYC).", "rev-vdW-DF2 single point on a slab in our DFT code, with a search for lower electronic states, 2 runs (154 atoms): 61 to 548 s each on 16 vCPUs (AMD EPYC).", "r²SCAN+rVV10 single point on a slab in our DFT code, with a search for lower electronic states, 2 runs (154 to 162 atoms): 319 to 332 s each on 16 vCPUs (AMD EPYC).", "optB88-vdW single point on a slab in our DFT code, with a search for lower electronic states, 2 runs (154 to 162 atoms): 117 to 155 s each on 16 vCPUs (AMD EPYC).", "RPBE single point on a slab in our DFT code, with a search for lower electronic states, 2 runs (154 to 162 atoms): 88 to 111 s each on 16 vCPUs (AMD EPYC).", "rev-vdW-DF2 force constants of an adsorbate by finite differences in our DFT code, 2 runs (162 atoms): 863 to 1,377 s each on 16 vCPUs (AMD EPYC, Intel Xeon)."]}